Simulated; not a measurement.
{"material": "amorphous Hf₁O₁.₇₁N₀.₁₉ on monolayer MoS₂", "family": "amorphous insulators on monolayer channels", "design": {"channel": "MoS2", "host": "Hf", "guest": null, "share": 0.3, "nitrogen": 0.1}, "what": "one periodic stack of amorphous Hf₁O₁.₇₁N₀.₁₉ and monolayer MoS₂, with two interfaces", "formula": "Hf38Mo12H8N8O68S24", "method": "A stack is periodic, with one perfect trigonal prismatic sheet of 12 formula units between the two faces of a film of the insulator. The film was melted and quenched alone by the learned potential PET-MAD, with every mass set to 25 u, and four hydrogens on each face, which extra anions balance (two H₂O in an oxide). Restraints kept it within 21 Å, the anions apart, and each hydrogen on an anion near its face. That potential, with D3's dispersion, laid the sheet on the film and set the stack's height. Then r²SCAN+rVV10 relaxed its atoms for up to about eight steps at Γ, and r²SCAN at one other k-point lined up the sheet and the film's middle by the potentials at their atoms. The insulator's edges are medians over 6 cells of the glass alone, which PET-MAD quenched and r²SCAN relaxed. They are from PBE0 with 1/ε∞ of exact exchange, in one snapshot of PET-MAD's zero-point and 300 K vibrations. The sheet is cut from the 2H crystal, as r²SCAN+rVV10 relaxes that. Its edges are the free sheet's in HSE06, each moved as spin–orbit coupling moves r²SCAN's. The code is our DFT code, but for the crystal, the spin–orbit shifts and the glass's ε∞, which are VASP's.", "check_against_measurements": {"summary": "This method failed its check, against 20 barriers for holes by photoemission on MoS₂ and WS₂ of one or more layers. A change of insulator was 1.31 eV off (root mean square), where 0.5 was allowed and predicting no change gives 1.28. The values were 1.0 eV off, and the worst, one each of TiO₂ and ZnO, 2.5 eV. Three changes of channel on silica were 0.95 eV off, against 0.57. Six conduction edges by internal photoemission were from 0.4 eV too low to 1.4 eV too high. These figures are from before hydrogen was tethered to the anions in the melt. The channel's gap, which the barrier for electrons subtracts, is unchecked, as are the density, the permittivity and the bonds.", "properties": {}}, "caveats": ["The barriers rest on the dipoles of the film's faces, which the potential and the assumed amount of hydrogen set, and the standard errors leave that out. The potential feels no long-range field, and nothing keeps a film unpolarised. So a stack's barriers are for the film's middle, between faces whose own can differ by 2 eV. An insulator that is grown on a sheet may meet it quite differently, and its screening of the sheet's gap isn't included.", "A stack has a gap if r²SCAN gives it over 0.3 eV at its one k-point. The others are averaged in, and the mean is unsound if they are the majority.", "By our own rule, a cell is partly crystallised if its cations' strongest Bragg peak is over half a perfect crystal's. Glassy ones have 0.15 to 0.4 of it, and some lie between.", "The hybrid's gaps of these glasses can miss those of real films by about 2 eV either way. Silica's is 9.9 eV against a measured 8.9 (Afanas'ev and Stesmans, 2000).", "The quick quench leaves defects in some films, such as molecules of water, or silicon with under four anions."], "against_photoemission": "This very pair wasn't compared. In the check's HfO₂ on multilayer MoS₂, the barrier for holes is 0.19 eV above the median of 2 series of measurements (whose values span 0.2 eV). Nitrogen moves the valence edge, and this design may miss by another amount.", "this_stack": {"electron_barrier_ev": 2.362, "hole_barrier_ev": 0.845, "r2scan_gap_at_one_k_point_ev": 2.104}, "mean_of_all_stacks": {"electron_barrier_ev": 2.334, "hole_barrier_ev": 0.873, "percent_with_a_gap": 100.0}, "partly_crystallised": false, "strongest_bragg_peak_of_the_cations": 0.306, "closest_pair_across_without_hydrogen": {"atoms": "S–O", "angstrom": 3.03}, "hydrogens_on_no_anion": 0, "oxygens_with_two_or_more_hydrogens": 0, "quench_ps": 14.4, "structure_from_learned_potential": {"lattice_angstrom": [[11.0, 0.0, 0.0], [-5.5, 9.526, 0.0], [0.0, 0.0, 23.342]], "sites_fractional": [["Mo", 0.149, 0.674, 0.0684], ["S", 0.8155, 0.3388, 0.0013], ["S", 0.8173, 0.3411, 0.1346], ["Mo", 0.3158, 0.0065, 0.0686], ["S", 0.9836, 0.6743, 0.0012], ["S", 0.9818, 0.6741, 0.1346], ["Mo", 0.1472, 0.1717, 0.0681], ["S", 0.8159, 0.8411, 0.0011], ["S", 0.8161, 0.8407, 0.1346], ["Mo", 0.316, 0.5086, 0.0677], ["S", 0.9824, 0.1734, 0.0013], ["S", 0.9827, 0.1743, 0.1349], ["Mo", 0.482, 0.8401, 0.0692], ["S", 0.1491, 0.5078, 0.0013], ["S", 0.1486, 0.5075, 0.1341], ["Mo", 0.4826, 0.3391, 0.0675], ["S", 0.1494, 0.0064, 0.0016], ["S", 0.1479, 0.0062, 0.1349], ["Mo", 0.6494, 0.6758, 0.0676], ["S", 0.3151, 0.3388, 0.0021], ["S", 0.3149, 0.3406, 0.133], ["Mo", 0.8158, 0.007, 0.0683], ["S", 0.4827, 0.6754, 0.0015], ["S", 0.4832, 0.6736, 0.135], ["Mo", 0.6493, 0.1738, 0.0688], ["S", 0.3161, 0.8399, 0.0022], ["S", 0.3148, 0.8398, 0.1356], ["Mo", 0.8171, 0.5069, 0.0674], ["S", 0.4828, 0.1724, 0.0016], ["S", 0.483, 0.1746, 0.1352], ["Mo", 0.982, 0.8401, 0.0679], ["S", 0.6493, 0.5075, 0.001], ["S", 0.6493, 0.5084, 0.1328], ["Mo", 0.9827, 0.34, 0.0679], ["S", 0.6472, 0.0067, 0.003], ["S", 0.6501, 0.0079, 0.1356], ["Hf", 0.4026, 0.8239, 0.5583], ["N", 0.1194, 0.9366, 0.605], ["O", 0.7385, 0.6847, 0.2761], ["Hf", 0.0786, 0.625, 0.4502], ["Hf", 0.4798, 0.942, 0.3351], ["O", 0.8808, 0.8851, 0.8181], ["Hf", 0.8924, 0.8503, 0.4311], ["O", 0.0597, 0.1598, 0.2958], ["Hf", 0.3571, 0.3578, 0.5603], ["Hf", 0.4459, 0.3231, 0.7483], ["O", 0.6881, 0.6973, 0.6053], ["Hf", 0.1388, 0.912, 0.5206], ["O", 0.2139, 0.6337, 0.3834], ["O", 0.4871, 0.6866, 0.7392], ["N", 0.6174, 0.2991, 0.4607], ["O", 0.6509, 0.0876, 0.6718], ["Hf", 0.7735, 0.3601, 0.7631], ["O", 0.0297, 0.7821, 0.4463], ["Hf", 0.042, 0.5474, 0.6378], ["N", 0.8507, 0.1678, 0.4507], ["N", 0.2159, 0.4777, 0.2734], ["O", 0.9076, 0.5416, 0.7969], ["O", 0.0009, 0.3632, 0.5877], ["O", 0.5384, 0.3433, 0.5822], ["Hf", 0.0837, 0.3453, 0.7519], ["O", 0.4072, 0.4269, 0.4701], ["O", 0.4014, 0.9901, 0.6035], ["Hf", 0.1073, 0.6808, 0.7824], ["N", 0.55, 0.5003, 0.8013], ["Hf", 0.8463, 0.1981, 0.6361], ["N", 0.1626, 0.3363, 0.3868], ["O", 0.5671, 0.7339, 0.8437], ["Hf", 0.3586, 0.5971, 0.4284], ["O", 0.8902, 0.0453, 0.6026], ["O", 0.0361, 0.1623, 0.8015], ["O", 0.3925, 0.1153, 0.6976], ["Hf", 0.0699, 0.4961, 0.3229], ["O", 0.7554, 0.0175, 0.8868], ["O", 0.0501, 0.0524, 0.4152], ["O", 0.1611, 0.8689, 0.8154], ["O", 0.9026, 0.2967, 0.34], ["O", 0.9352, 0.5316, 0.3818], ["O", 0.074, 0.6989, 0.7006], ["O", 0.6441, 0.3572, 0.6946], ["O", 0.6143, 0.0963, 0.3888], ["Hf", 0.8193, 0.5719, 0.3097], ["Hf", 0.236, 0.2317, 0.4351], ["Hf", 0.5131, 0.2598, 0.3023], ["O", 0.1885, 0.5544, 0.7972], ["O", 0.1753, 0.4959, 0.6827], ["O", 0.9028, 0.3751, 0.6931], ["Hf", 0.4422, 0.1069, 0.4363], ["Hf", 0.0178, 0.3254, 0.5044], ["O", 0.9977, 0.1959, 0.6902], ["O", 0.6838, 0.4119, 0.2532], ["O", 0.216, 0.7236, 0.6132], ["Hf", 0.5443, 0.8944, 0.7159], ["Hf", 0.8107, 0.0565, 0.8075], ["O", 0.9471, 0.8997, 0.5162], ["O", 0.5731, 0.2551, 0.7949], ["Hf", 0.6999, 0.5552, 0.6532], ["N", 0.3887, 0.2476, 0.3747], ["Hf", 0.7935, 0.3169, 0.4131], ["O", 0.4945, 0.565, 0.373], ["O", 0.1769, 0.5106, 0.4794], ["O", 0.5436, 0.8206, 0.2799], ["O", 0.3072, 0.4604, 0.8883], ["O", 0.7669, 0.6651, 0.3838], ["O", 0.6759, 0.3942, 0.3559], ["O", 0.5069, 0.0888, 0.2785], ["O", 0.2123, 0.7777, 0.5098], ["O", 0.0987, 0.9841, 0.7144], ["O", 0.5237, 0.8168, 0.3895], ["Hf", 0.9539, 0.1476, 0.3679], ["O", 0.7059, 0.5618, 0.4939], ["Hf", 0.6395, 0.9637, 0.4585], ["O", 0.3665, 0.5268, 0.5838], ["O", 0.3852, 0.303, 0.2541], ["Hf", 0.0732, 0.0766, 0.644], ["Hf", 0.7663, 0.8618, 0.5578], ["O", 0.2892, 0.3906, 0.7552], ["Hf", 0.2399, 0.3228, 0.3075], ["Hf", 0.3801, 0.5708, 0.6674], ["O", 0.9913, 0.5874, 0.275], ["O", 0.6362, 0.9384, 0.5484], ["Hf", 0.6486, 0.7445, 0.3337], ["Hf", 0.7377, 0.4159, 0.5326], ["O", 0.6012, 0.0271, 0.786], ["Hf", 0.4184, 0.0396, 0.7997], ["O", 0.808, 0.9305, 0.3634], ["O", 0.4681, 0.7793, 0.6392], ["O", 0.1629, 0.2582, 0.5152], ["O", 0.7197, 0.8322, 0.4705], ["Hf", 0.7002, 0.733, 0.782], ["Hf", 0.0921, 0.0085, 0.7963], ["Hf", 0.592, 0.4689, 0.4253], ["O", 0.7207, 0.2476, 0.5843], ["O", 0.3041, 0.1523, 0.8003], ["O", 0.4904, 0.468, 0.6784], ["Hf", 0.392, 0.5637, 0.8189], ["O", 0.4221, 0.9872, 0.8786], ["O", 0.2868, 0.0984, 0.4878], ["O", 0.8574, 0.5416, 0.6061], ["O", 0.3363, 0.9496, 0.3779], ["O", 0.4384, 0.7252, 0.4921], ["N", 0.9105, 0.4416, 0.4856], ["O", 0.8773, 0.2651, 0.7934], ["O", 0.478, 0.9863, 0.4895], ["Hf", 0.5422, 0.1843, 0.6339], ["O", 0.2481, 0.2426, 0.6261], ["Hf", 0.2327, 0.8988, 0.6635], ["O", 0.7333, 0.9144, 0.7396], ["O", 0.3473, 0.8674, 0.7397], ["O", 0.7794, 0.6657, 0.72], ["H", 0.2457, 0.5205, 0.2338], ["H", 0.5506, 0.8239, 0.2387], ["H", 0.3843, 0.3172, 0.2127], ["H", 0.6775, 0.4391, 0.2142], ["H", 0.5068, 0.9923, 0.8928], ["H", 0.5802, 0.4773, 0.8393], ["H", 0.2214, 0.393, 0.906], ["H", 0.696, 0.9182, 0.8946]]}, "structure_after_r2scan": {"lattice_angstrom": [[11.0, 0.0, 0.0], [-5.5, 9.526, 0.0], [0.0, 0.0, 23.342]], "sites_fractional": [["Mo", 0.0709, 0.6378, 0.0672], ["S", 0.7383, 0.3039, 0.9996], ["S", 0.7379, 0.3043, 0.1335], ["Mo", 0.2374, 0.971, 0.0673], ["S", 0.9048, 0.6381, 0.9998], ["S", 0.9035, 0.6372, 0.1338], ["Mo", 0.07, 0.1367, 0.0684], ["S", 0.7382, 0.8055, 0.9996], ["S", 0.7373, 0.8046, 0.1338], ["Mo", 0.2377, 0.4716, 0.0674], ["S", 0.906, 0.1383, 0.0008], ["S", 0.9034, 0.1377, 0.1348], ["Mo", 0.4037, 0.8046, 0.0673], ["S", 0.0716, 0.4713, 0.0001], ["S", 0.0708, 0.4715, 0.1343], ["Mo", 0.4039, 0.304, 0.067], ["S", 0.0708, 0.9716, 0.0004], ["S", 0.0701, 0.9692, 0.1346], ["Mo", 0.5711, 0.639, 0.0663], ["S", 0.2353, 0.3023, 0.0015], ["S", 0.2372, 0.3046, 0.1345], ["Mo", 0.7382, 0.9716, 0.0671], ["S", 0.4034, 0.6384, 0.0001], ["S", 0.4052, 0.6387, 0.1339], ["Mo", 0.5711, 0.1381, 0.0668], ["S", 0.2373, 0.8046, 0.0002], ["S", 0.237, 0.8042, 0.1344], ["Mo", 0.738, 0.4709, 0.0663], ["S", 0.4038, 0.1378, 0.0], ["S", 0.4048, 0.1375, 0.1339], ["Mo", 0.9038, 0.8041, 0.067], ["S", 0.5701, 0.4709, 0.9995], ["S", 0.5721, 0.473, 0.1326], ["Mo", 0.9049, 0.3045, 0.0672], ["S", 0.571, 0.9706, 0.0006], ["S", 0.5711, 0.9715, 0.134], ["Hf", 0.4256, 0.8327, 0.5586], ["N", 0.1423, 0.9455, 0.6058], ["O", 0.7642, 0.7025, 0.2767], ["Hf", 0.1037, 0.6389, 0.4498], ["Hf", 0.5044, 0.9562, 0.3355], ["O", 0.9003, 0.8959, 0.8186], ["Hf", 0.9181, 0.8647, 0.4317], ["O", 0.0845, 0.1752, 0.2958], ["Hf", 0.3819, 0.3717, 0.5611], ["Hf", 0.4668, 0.3307, 0.7475], ["O", 0.7118, 0.7083, 0.606], ["Hf", 0.1631, 0.9241, 0.5212], ["O", 0.237, 0.6451, 0.383], ["O", 0.5106, 0.6967, 0.7406], ["N", 0.6436, 0.312, 0.4606], ["O", 0.6748, 0.0989, 0.6729], ["Hf", 0.7951, 0.3669, 0.7633], ["O", 0.0549, 0.7958, 0.4463], ["Hf", 0.0655, 0.557, 0.6387], ["N", 0.8769, 0.1809, 0.4509], ["N", 0.2392, 0.4927, 0.2732], ["O", 0.9301, 0.5491, 0.7964], ["O", 0.0245, 0.3731, 0.5888], ["O", 0.5622, 0.3536, 0.5824], ["Hf", 0.1052, 0.3531, 0.7531], ["O", 0.4327, 0.4403, 0.471], ["O", 0.4253, 0.9995, 0.6037], ["Hf", 0.1299, 0.689, 0.7832], ["N", 0.5734, 0.5088, 0.7998], ["Hf", 0.87, 0.2079, 0.6369], ["N", 0.1901, 0.3508, 0.387], ["O", 0.5877, 0.7386, 0.8459], ["Hf", 0.3805, 0.6067, 0.428], ["O", 0.9132, 0.0549, 0.603], ["O", 0.0589, 0.1717, 0.8034], ["O", 0.4161, 0.1252, 0.6975], ["Hf", 0.0919, 0.5104, 0.3219], ["O", 0.763, 0.0171, 0.8874], ["O", 0.0763, 0.0661, 0.4153], ["O", 0.1782, 0.8745, 0.8164], ["O", 0.9284, 0.3102, 0.34], ["O", 0.9597, 0.5454, 0.3818], ["O", 0.0981, 0.7078, 0.7015], ["O", 0.6675, 0.3671, 0.6945], ["O", 0.6391, 0.1075, 0.3898], ["Hf", 0.8427, 0.5877, 0.3104], ["Hf", 0.2613, 0.2449, 0.4358], ["Hf", 0.5373, 0.2755, 0.3033], ["O", 0.2116, 0.5623, 0.7987], ["O", 0.198, 0.5054, 0.6841], ["O", 0.9259, 0.3834, 0.6939], ["Hf", 0.4674, 0.1185, 0.4371], ["Hf", 0.0427, 0.3387, 0.5053], ["O", 0.021, 0.2046, 0.6913], ["O", 0.6994, 0.4351, 0.2524], ["O", 0.2396, 0.7317, 0.6137], ["Hf", 0.5671, 0.9047, 0.7163], ["Hf", 0.832, 0.0635, 0.8092], ["O", 0.9709, 0.9105, 0.5168], ["O", 0.5941, 0.2638, 0.7949], ["Hf", 0.7232, 0.5654, 0.6536], ["N", 0.4174, 0.2621, 0.3761], ["Hf", 0.8182, 0.329, 0.4134], ["O", 0.5177, 0.5765, 0.3723], ["O", 0.2014, 0.5233, 0.4796], ["O", 0.5732, 0.8392, 0.2798], ["O", 0.334, 0.4543, 0.8875], ["O", 0.7901, 0.6787, 0.3844], ["O", 0.7028, 0.4075, 0.3551], ["O", 0.5339, 0.1065, 0.2799], ["O", 0.2355, 0.7895, 0.5106], ["O", 0.1221, 0.9954, 0.7149], ["O", 0.547, 0.8288, 0.3892], ["Hf", 0.9787, 0.1605, 0.3683], ["O", 0.7299, 0.5731, 0.4948], ["Hf", 0.6623, 0.9735, 0.4586], ["O", 0.3872, 0.5387, 0.5847], ["O", 0.4049, 0.3115, 0.2535], ["Hf", 0.0963, 0.0868, 0.6443], ["Hf", 0.7891, 0.8717, 0.5577], ["O", 0.3119, 0.3992, 0.755], ["Hf", 0.2643, 0.3377, 0.3073], ["Hf", 0.4024, 0.5808, 0.6685], ["O", 0.0118, 0.5998, 0.2742], ["O", 0.6587, 0.9474, 0.5489], ["Hf", 0.6722, 0.7588, 0.3348], ["Hf", 0.7631, 0.4278, 0.5332], ["O", 0.623, 0.0369, 0.7864], ["Hf", 0.4413, 0.05, 0.7999], ["O", 0.8322, 0.9448, 0.3646], ["O", 0.4917, 0.7897, 0.6405], ["O", 0.1885, 0.2711, 0.5156], ["O", 0.744, 0.8441, 0.4706], ["Hf", 0.7208, 0.741, 0.7823], ["Hf", 0.1134, 0.0161, 0.7971], ["Hf", 0.6163, 0.4808, 0.4262], ["O", 0.7447, 0.2577, 0.5845], ["O", 0.325, 0.1597, 0.7998], ["O", 0.5128, 0.478, 0.6778], ["Hf", 0.4139, 0.5697, 0.8197], ["O", 0.4427, 0.9952, 0.8792], ["O", 0.3126, 0.1109, 0.4887], ["O", 0.8815, 0.5522, 0.6073], ["O", 0.36, 0.9616, 0.3785], ["O", 0.4624, 0.737, 0.4912], ["N", 0.9359, 0.4536, 0.4856], ["O", 0.8982, 0.2721, 0.7941], ["O", 0.5013, 0.9968, 0.4901], ["Hf", 0.5662, 0.1943, 0.6336], ["O", 0.2713, 0.2531, 0.6262], ["Hf", 0.2564, 0.9083, 0.6638], ["O", 0.7551, 0.9248, 0.7406], ["O", 0.3694, 0.8775, 0.7405], ["O", 0.8024, 0.6765, 0.7203], ["H", 0.2743, 0.5356, 0.2339], ["H", 0.5858, 0.8504, 0.2388], ["H", 0.3928, 0.3039, 0.2124], ["H", 0.6794, 0.473, 0.2187], ["H", 0.5286, 0.0008, 0.8925], ["H", 0.6047, 0.4865, 0.8377], ["H", 0.2544, 0.3651, 0.897], ["H", 0.6979, 0.9162, 0.8907]]}, "definitions": "The barrier for holes is the channel's valence edge less the insulator's, and that for electrons is the insulator's conduction edge less the channel's. By our own rule, the glass's valence edge passes over one filled level for every 20 anions, which in oxides usually puts it 0.2 to 0.7 eV under the highest, and with nitrogen can put it further. Its conduction edge passes over up to as many empty levels that are spread over fewer than ten atoms.", "run_times": ["r²SCAN and HSE06 on the channel in our DFT code, 2 runs (3 to 12 atoms): 8 to 30 s each on 16 vCPUs (AMD EPYC, Intel Xeon).", "melt, quench and vibrations of the glass with PET-MAD, 6 runs (99 atoms): 1,754 to 2,446 s each on 4 vCPUs (AMD EPYC).", "r²SCAN relaxation of the glass in our DFT code, 6 runs (99 atoms): 129 to 827 s each on 16 vCPUs (AMD EPYC, Intel Xeon).", "levels of the glass in our DFT code, once with HSE06 and twice with dielectric-dependent PBE0, 6 runs (99 atoms): 423 to 873 s each on 16 vCPUs (AMD EPYC, Intel Xeon).", "melt and quench of the film with PET-MAD, 16 runs (122 atoms): 1,343 to 2,650 s each on 4 vCPUs (AMD EPYC).", "relaxation of the sheet on the film with PET-MAD and D3, 16 runs (158 atoms): 455 to 1,662 s each on 4 vCPUs (AMD EPYC).", "r²SCAN+rVV10 relaxation of the stack in our DFT code, 16 runs (158 atoms): 114 to 162 s each on 16 vCPUs (AMD EPYC)."]}